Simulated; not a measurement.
{"formula": "ZrPd2Pt5", "space_group": "I4/mmm", "property": "electron–phonon coupling and superconductivity", "method": {"name": "Harmonic phonons and their coupling to the electrons by linear response in r²SCAN, without spin–orbit coupling, and then the isotropic Eliashberg equations, with an assumed μ* of 0.13, the conventional value (arXiv:cond-mat/9604124), which we take at the phonons' root mean square energy", "program": "dft", "known_error": "In our tests on 39 superconductors it gave 0.3 to 5.5 times the measured transition temperature, and typically 1.3 times, on 20 its λ was typically 1.5 times the value inferred from experiment, and a few metals that hardly superconduct, or don't, got transitions of up to 12 K."}, "notes": ["The mesh of phonons stands for a supercell 12 Å wide. The electrons' smearing of 0.4 eV, with which the phonons were calculated, can hide a weak charge-density wave. For the sums over the Fermi surface, the phonons and their coupling were interpolated onto a much denser mesh.", "The anisotropic transition temperature is from equations that let the gap vary over the Fermi surface, and follow the density of states away from the Fermi level.", "A transition temperature of zero means that none was found down to 0.1 K."], "caution": "Some of these results are doubtful; see the notes after them.", "values": {"electron_phonon_coupling_lambda": 0.35, "lambda_by_the_element_that_moves": {"Zr": 0.03, "Pd": 0.07, "Pt": 0.26}, "three_lowest_branches_share_of_lambda_percent": 30, "most_strongly_coupled_share_of_the_zone_that_gives_half_of_lambda_percent": 42, "superconducting_temperature_K": 0.0, "superconducting_temperature_at_other_mu_star_K": {"0.10": 0.23, "0.16": 0}, "superconducting_temperature_anisotropic_K": 0.1, "sommerfeld_coefficient_with_phonon_enhancement_mJ_per_K2_per_mol_of_formula_units": 28, "states_of_both_spins_at_fermi_level_per_eV_per_atom": 1.1, "plasma_energy_eV": 4.0, "root_mean_square_fermi_speed_1e6_m_per_s": 0.3, "coupling_weighted_logarithmic_mean_phonon_energy_meV": 12, "coupling_weighted_root_mean_square_phonon_energy_meV": 14, "lambda_times_mean_square_phonon_energy_meV2": 69, "phonon_energy_below_which_half_of_lambda_lies_meV": 12, "highest_phonon_energy_meV": 26}, "structure": {"cell": {"a": 3.989, "c": 15.823}, "sites": [["Zr", "2a", 0, 0, 0], ["Pd", "4e", 0, 0, 0.2535], ["Pt", "2b", 0, 0, 0.5], ["Pt", "8g", 0, 0.5, 0.1245]], "relaxed_in": "r²SCAN", "starting_structure": "a guess, made by putting other elements into another crystal's structure, and relaxing or resizing it with learned potentials"}, "ground_state": {"method": "r²SCAN", "program": "dft", "energy_above_hull_meV_per_atom": 0, "magnetic_order": "none"}, "notes_on_the_results": {"notes": ["With an eighth of the points on the mesh for the Fermi surface, λ comes out within 1%. The density of states on the mesh for the Fermi surface is 5% below the converged one, so λ is probably about as much too low. The figure that is given for the states at the Fermi level is the converged one, and not the mesh's. The phonons' own mesh wasn't refined. The phonons were calculated directly at none of the wavevectors that would double the primitive cell, so an instability there could be missed.", "The Fermi level lies on a narrow peak, where the density of states is 27% above its mean over about 0.2 eV either way. The smeared phonons don't feel that peak, and scattering would wash it out, so λ may be too high. Spin–orbit coupling is left out, which may matter with Pt."]}, "run_times": {"this_property": ["r²SCAN single point, 2 runs (8 atoms): 8 s (64 k-points) and 27 s (800 k-points) on 4 vCPUs (Intel Xeon).", "r²SCAN relaxation (8 atoms, 400 k-points, 2 steps): 19 s on 4 vCPUs (Intel Xeon).", "r²SCAN DFPT electron–phonon coupling with its ground state, Boltzmann resistivity and Eliashberg equations (8 atoms, 243 k-points, 9-point q-mesh, 4,608-point fine k- and q-mesh): 21 min on 60 vCPUs (Intel Xeon).", "Together these used 21 vCPU-hours."]}}